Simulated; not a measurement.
{"formula": "SrHf2F11", "space_group": "Ibam", "property": "plasma frequency and Fermi velocity", "method": {"name": "r²SCAN", "program": "The DFT code and BoltzTraP2 26.3.1", "known_error": "In our tests on 28 metals, its plasma frequencies missed the measured ones by 13% in the median and were mostly too high, most of all in the magnets Fe and FeSn, at 1.7 and 2.6 times the measured."}, "notes": ["BoltzTraP2 interpolated the bands from 200 irreducible k-points. The sums over the Fermi surface are at 300 K, without spin–orbit coupling. The plasma frequency is Drude's, unscreened. All electrons are taken to have one mean free path λ, which isn't calculated. Correlations that make electrons heavier are left out.", "These are the figures of the magnetic order that is given, and can change much with that order.", "The remaining notes are on the crystal's structure and ground state.", "r²SCAN can give a metal moments that are too large, or that the real one lacks, and can choose the wrong order."], "caution": "The crystal's structure or ground state is in some doubt; see the notes after the results.", "structure": {"cell": {"a": 7.792, "b": 10.262, "c": 11.291}, "sites": [["Sr", "4a", 0, 0, 0.25], ["Hf", "8j", 0.1317, 0.3214, 0], ["F", "4d", 0.5, 0, 0], ["F", "8j", 0.1312, 0.718, 0], ["F", "16k", 0.1021, 0.1887, 0.1304], ["F", "16k", 0.2421, 0.0805, 0.374]], "relaxed_in": "r²SCAN", "starting_structure": "a calculated one from the Alexandria database"}, "values": {"plasma_frequency_eV": 0.45, "rms_fermi_velocity_1e5_m_per_s": 0.38, "resistivity_times_mean_free_path_1e-16_ohm_m2": 102, "lowest_plasma_frequency_eV": 0.33, "highest_plasma_frequency_eV": 0.58, "resistivity_times_mean_free_path_along_best_axis_1e-16_ohm_m2": 70.5, "resistivity_times_mean_free_path_along_worst_axis_1e-16_ohm_m2": 151, "spin_polarisation_of_current_percent": -100}, "ground_state": {"method": "r²SCAN", "program": "dft", "energy_above_hull_meV_per_atom": 94, "magnetic_order": "ferromagnetic", "kind_of_order_is_decided_in_this_method": false}, "notes_on_the_results": {"notes": ["The plasma frequency is 0.58 eV along a, 0.40 along b and 0.33 along c, with a root mean square of 0.45.", "The resistivity times λ is 70.5 × 10⁻¹⁶ Ω m² along a, 117 along b and 151 along c, with a harmonic mean of 102.", "The mean plasma frequency is 0.00 eV for the majority spin and 0.45 eV for the minority spin, which add in squares. In these sums the two spins have 0.00 and 0.88 states per eV and atom. With one relaxation time, the current's spin polarisation is 100%, in favour of the minority spin.", "The remaining notes are on the crystal's structure and ground state.", "The magnetic order is undecided, since a rougher run with opposed spins, which are slight within the atomic spheres, ended near or below parallel spins and wasn't followed up.", "The ground state's Fermi level lies about 0.1 eV below a gap of about 7.5 eV, with 2 holes between them for every 28 atoms. The crystal's carriers and moments are those of holes in its anions' p bands. A functional without exact exchange spreads such holes too far, and so can a hybrid on the same symmetric structure. A real crystal would probably trap them, on single anions or in bonds between two, and not be a magnetic metal."]}, "run_times": {"this_property": ["r²SCAN single point with band energies, 5 runs (28 atoms, 256 k-points, spin-polarised): from 39 s (bands at 34 k-points) to 1.8 min (bands at 200 k-points) on 16 vCPUs (AMD EPYC), summing to 6.9 min.", "BoltzTraP2, band interpolation and Boltzmann transport, 3 runs (28 atoms, 25 bands): from 6 s (34 irreducible k-points) to 7 s (200 irreducible k-points) on 4 vCPUs (AMD EPYC), summing to 19 s.", "Together these used 1.9 vCPU-hours."]}}